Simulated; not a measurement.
{"formula": "Ba4GeBi4", "space_group": "P4_2/nmc", "property": "electric field gradients and quadrupole couplings", "method": {"name": "r²SCAN+rVV10", "program": "dft", "known_error": "In our tests on 74 crystals, 83 quadrupole couplings of various elements lay typically 10% from the measured ones, and within 25% four times in five, though small ones can be far off."}, "notes": ["The gradients are for atoms at rest. Vzz is the tensor's principal value of largest size. A coupling is the size of eQVzz/h, for the isotope's tabulated quadrupole moment Q (Stone, IAEA, INDC(NDS)-0833, 2021, and for Bi arXiv:2503.19488). The gradients are calculated with harder PAW data than usual, which can change the gradients at elements other than Bi by about a tenth.", "Spin–orbit coupling is left out, which can move the gradients at and beside Bi. In our tests it moved some heavy elements' by next to nothing, and Bi's in Bi₂Se₃ by over half."], "caution": "Some of these results are doubtful; see the notes after them.", "values": {"sites": {"Ba": {"Vzz_1e21_V_per_m2": -3.47, "asymmetry": 0.78, "isotope": "137Ba", "quadrupole_coupling_size_MHz": 19.8, "highest_NQR_line_MHz": 10.9}, "Ge": {"Vzz_1e21_V_per_m2": -0.27, "asymmetry": 0.0, "isotope": "73Ge", "quadrupole_coupling_size_MHz": 1.3, "highest_NQR_line_MHz": 0.217}, "Bi": {"Vzz_1e21_V_per_m2": 97.2, "asymmetry": 0.21, "Vzz_axis": "towards a neighbouring Ge", "isotope": "209Bi", "quadrupole_coupling_size_MHz": 992, "highest_NQR_line_MHz": 165}}}, "structure": {"origin_choice": 2, "cell": {"a": 10.095, "c": 7.288}, "sites": [["Ba", "8g", 0.25, 0.0108, 0.5508], ["Ge", "2a", 0.75, 0.25, 0.75], ["Bi", "8g", 0.25, 0.5165, 0.0425]], "relaxed_in": "r²SCAN+rVV10", "starting_structure": "a calculated one from the Alexandria database"}, "ground_state": {"method": "r²SCAN+rVV10", "program": "dft", "energy_above_hull_meV_per_atom": 59, "magnetic_order": "none"}, "notes_on_the_results": {"notes": ["By Löwdin's projections, Bi's p orbital along the axis of Vzz holds 0.92 electrons, and the two across it 1.41 each on average. These counts move charge from anions to cations, so they compare only between sites with like neighbours, and to about 0.03 electron. In our tests such counts followed large changes of a gradient, but not always those of about 10%.", "At Ba and Ge, a coarser mesh of k-points may change the gradient by up to a quarter, or by 0.04 × 10²¹ V/m² where it is small.", "The remaining notes are on the crystal's structure and ground state.", "The ground state's bands, in r²SCAN+rVV10, touch or overlap only slightly, and that functional can close a real gap.", "Spin–orbit coupling takes the ground state's density of states at the Fermi level from 0.13 to 0.18 per eV per atom."]}, "run_times": {"this_property": ["r²SCAN+rVV10 single point with electric field gradients, 2 runs (18 atoms, 800 eV cutoff): 97 s (175 k-points) and 2.7 min (250 k-points) on 16 vCPUs (Intel Xeon).", "r²SCAN+rVV10 single point (18 atoms, 175 k-points): 31 s on 16 vCPUs (Intel Xeon).", "Together these used 77 vCPU-minutes."]}}